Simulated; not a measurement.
{"formula": "BaGaWO5", "space_group": "C2/c", "property": "electric field gradients and quadrupole couplings", "method": {"name": "r²SCAN+U (U = 3 eV on W)", "program": "dft", "known_error": "In our tests on 74 crystals, none a known magnet or with a U, 83 quadrupole couplings lay typically 10% from the measured ones, but small ones can be far off, and in four salts with nearly degenerate d orbitals Fe's Mössbauer splittings were mostly 1.6 to 3 times too large."}, "notes": ["The gradients are for atoms at rest. Vzz is the tensor's principal value of largest size. A coupling is the size of eQVzz/h, for the isotope's tabulated quadrupole moment Q (Stone, IAEA, INDC(NDS)-0833, 2021). A site's number counts its element's sites in the structure's order.", "Spin–orbit coupling is left out, which can move the gradients at and beside W. In our tests it moved some heavy elements' by next to nothing, and Bi's in Bi₂Se₃ by over half.", "We haven't compared a gradient at W with measurement, so the known error doesn't cover it.", "The gradients are those of the magnetic state, whose order, uneven filling of the orbitals or slight distortion can give a site a gradient or an asymmetry that the structure's symmetry forbids. Where it makes a site's atoms differ, the largest is given. An NQR line leaves out the hyperfine field of that order, which would split it.", "The remaining notes are on the crystal's structure and ground state.", "The gap in r²SCAN+U may be too narrow, but a U on Mo or W can also open a gap in a crystal that is really a metal.", "The magnetic orders were compared without spin–orbit coupling, which is strong on W, and can change which is lowest.", "r²SCAN+U can choose the wrong magnetic order, or give one to a crystal that really has none.", "A U can give moments to a compound with one d electron that really has none, as it does the metal SrVO₃, and VO₂, whose ions really pair."], "caution": "The crystal's structure or ground state is in some doubt; see the notes after the results.", "structure": {"cell": {"a": 7.037, "b": 9.451, "c": 7.573, "beta": 114.07}, "sites": [["Ba", "4e", 0, 0.3294, 0.25], ["Ga", "4e", 0, 0.6929, 0.25], ["W", "4a", 0, 0, 0], ["O", "4e", 0, 0.0465, 0.25], ["O", "8f", 0.0877, 0.1988, 0.595], ["O", "8f", 0.2101, 0.4318, 0.8996]], "relaxed_in": "r²SCAN+U (U = 3 eV on W)", "starting_structure": "a calculated one from the Alexandria database"}, "values": {"sites": {"Ba": {"Vzz_1e21_V_per_m2": 17.8, "asymmetry": 0.16, "isotope": "137Ba", "quadrupole_coupling_size_MHz": 102, "highest_NQR_line_MHz": 51.1}, "Ga": {"Vzz_1e21_V_per_m2": 2.92, "asymmetry": 0.26, "Vzz_axis": "at 88° to its shortest bond (to O)", "isotope": "69Ga", "quadrupole_coupling_size_MHz": 12.1, "highest_NQR_line_MHz": 6.11}, "W": {"Vzz_1e21_V_per_m2": -21.8, "asymmetry": 0.79}, "O1": {"Vzz_1e21_V_per_m2": 4.08, "asymmetry": 0.18, "isotope": "17O", "quadrupole_coupling_size_MHz": 2.52, "highest_NQR_line_MHz": 0.752}, "O2": {"Vzz_1e21_V_per_m2": 6.93, "asymmetry": 0.09, "isotope": "17O", "quadrupole_coupling_size_MHz": 4.29, "highest_NQR_line_MHz": 1.28}, "O3": {"Vzz_1e21_V_per_m2": 7.32, "asymmetry": 0.08, "isotope": "17O", "quadrupole_coupling_size_MHz": 4.53, "highest_NQR_line_MHz": 1.36}}}, "ground_state": {"method": "r²SCAN+U", "program": "dft", "energy_above_hull_meV_per_atom": 92, "magnetic_order": "antiferromagnetic"}, "notes_on_the_results": {"notes": ["By Löwdin's projections, Ga's p orbital along the axis of Vzz holds 0.42 electrons, and the two across it 0.44 each on average. These counts move charge from anions to cations, so they compare only between sites with like neighbours, and to about 0.03 electron. In our tests an imbalance of under 0.2 electron followed the gradient poorly.", "The remaining notes are on the crystal's structure and ground state.", "The lowest calculated mixture of competing phases rests on the fitted energy of W, with which that metal's compounds are usually off by 0.1 eV for each of its atoms, and seldom by over 0.3. Alloys and other metal-rich compounds of W are left out in r²SCAN+U, and one of them might lower the mixture.", "The electrons with a U may settle in several states, and this is the lowest that a search found in this cell."]}, "run_times": {"this_property": ["r²SCAN+U single point with electric field gradients (32 atoms, 90 k-points, spin-polarised): 80 s on 16 vCPUs (AMD EPYC).", "r²SCAN+U single point (32 atoms, 90 k-points, spin-polarised): 2.8 min on 16 vCPUs (Intel Xeon).", "Together these used 65 vCPU-minutes."]}}